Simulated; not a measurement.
{"formula": "AgRhO2", "space_group": "R-3m", "property": "lattice thermal conductivity", "of": {"temperature_K": 600}, "method": {"name": "the phonons' Boltzmann equation with three-phonon, four-phonon and isotope scattering, and wave-like tunnelling between branches, on forces from r²SCAN", "program": "The DFT code, phono3py 4.13 and FourPhonon 1.3, with our own scripts for the force constants", "known_error": "In our test of r²SCAN near 300 K on 44 crystals that are bonded in three dimensions, it lay typically 13% above single crystals' measured values and 50% above polycrystals', and one in ten was off by a factor of 2."}, "notes": ["The crystal is taken as perfectly ordered, and any mixing of its elements on one kind of site, as in a solid solution, would usually lower the conductivity, and greatly if their masses differ widely.", "The conductivity is a mean over directions, for the perfect lattice as it is at 0 K, whether or not that survives to this temperature.", "The force constants were fitted to the forces in 108 randomly displaced supercells, with Born charges found by perturbation theory with r²SCAN.", "The strongest bonds set the cubic forces' share, which says little of a loosely held atom.", "The carriers' medians are weighted by the heat that each mode carries, and that of the free path needn't be the product of the other two. These medians follow whichever modes still carry the heat, so more scattering can raise them.", "Branches are counted from the lowest at each wavevector.", "The phonons' mesh has 3,969 wavevectors, and a listed mode's share of the heat is that of all its equivalent wavevectors together. The modes nearest Γ also stand for the longer waves that the mesh misses, so their shares, and those of the lowest frequencies, depend on the mesh. The four-phonon rates are sampled at random, so the lifetime and share of a mode that is scattered mostly that way can be far off.", "Tunnelling between branches is in the conductivity, and is left out of the shares of the heat and of the medians.", "The grains' walls are taken to scatter every phonon. The values by axis within one grain have the bulk crystal's tunnelling.", "Wavevectors q are in the reciprocal axes of the conventional cell.", "The remaining notes are on the crystal's structure and ground state.", "r²SCAN puts Cu's and Ag's filled d levels too high, so such a compound's gap is typically 0.8 to 1.5 eV too narrow, and can close."], "caution": "Some of these results are doubtful; see the notes after them.", "structure": {"cell": {"a": 3.075, "c": 18.684}, "sites": [["Ag", "3a", 0, 0, 0], ["Rh", "3b", 0, 0, 0.5], ["O", "6c", 0, 0, 0.1126]], "relaxed_in": "r²SCAN", "starting_structure": "a calculated one from the Materials Project"}, "values": {"conductivity_W_per_m_K": 25, "conductivity_by_axis_W_per_m_K": {"a": 30, "b": 30, "c": 16}, "isotopically_pure_conductivity_W_per_m_K": 25, "conductivity_in_100_nm_grains_W_per_m_K": 18, "conductivity_by_axis_within_one_100_nm_grain_W_per_m_K": {"a": 21, "b": 21, "c": 11}, "frequency_below_which_heat_is_carried_in_100_nm_grains_cm-1": {"50%": 154, "90%": 271}, "percent_of_heat_by_the_lowest_three_branches_in_100_nm_grains": 29, "lattice_thermal_diffusivity_mm2_per_s": 8.3, "isochoric_heat_capacity_MJ_per_m3_K": 3.02, "heat_carriers": {"median_free_path_nm": 34, "median_speed_km_per_s": 3.6, "median_lifetime_ps": 8.1, "percent_of_heat_capacity_that_carries_half_the_heat": 4.5}, "frequency_below_which_heat_is_carried_cm-1": {"50%": 142, "90%": 253}, "percent_of_heat_by_frequency_cm-1": {"0 to 50": 20, "50 to 100": 9, "100 to 150": 27, "150 to 200": 19, "200 to 250": 14, "250 to 300": 6, "over 300": 5}, "percent_of_heat_by_branch": {"1": 12, "2": 8, "3": 17, "4": 27, "5": 23, "6": 9, "7 to 12": 3}, "modes_that_carry_the_most_heat": [{"branch": 3, "at": "q = (1/21, 0, 0)", "equivalent_wavevectors": 6, "frequency_cm-1": 31, "speed_km_per_s": 4.8, "lifetime_ps": 60, "percent_of_heat": 1.3}, {"branch": 1, "at": "q = (1/21, 0, 0)", "equivalent_wavevectors": 6, "frequency_cm-1": 10, "speed_km_per_s": 1.7, "lifetime_ps": 470, "percent_of_heat": 1.2}, {"branch": 1, "at": "q = (1/21, 1/21, 1/3)", "equivalent_wavevectors": 12, "frequency_cm-1": 31, "speed_km_per_s": 2.7, "lifetime_ps": 88, "percent_of_heat": 0.8}, {"branch": 3, "at": "q = (1/21, 0, 1/3)", "equivalent_wavevectors": 6, "frequency_cm-1": 44, "speed_km_per_s": 5.6, "lifetime_ps": 29, "percent_of_heat": 0.7}, {"branch": 2, "at": "q = (1/21, 0, 1/3)", "equivalent_wavevectors": 6, "frequency_cm-1": 26, "speed_km_per_s": 3.2, "lifetime_ps": 87, "percent_of_heat": 0.7}, {"branch": 2, "at": "q = (1/21, 1/21, 1/3)", "equivalent_wavevectors": 12, "frequency_cm-1": 35, "speed_km_per_s": 3.6, "lifetime_ps": 40, "percent_of_heat": 0.7}, {"branch": 2, "at": "q = (0, 1/21, 1/3)", "equivalent_wavevectors": 6, "frequency_cm-1": 27, "speed_km_per_s": 3.2, "lifetime_ps": 78, "percent_of_heat": 0.7}, {"branch": 3, "at": "q = (0, 1/21, 1/3)", "equivalent_wavevectors": 6, "frequency_cm-1": 45, "speed_km_per_s": 5.5, "lifetime_ps": 24, "percent_of_heat": 0.6}], "heat_capacity_weighted_anharmonic_linewidth_percent_of_frequency": 2.2, "that_linewidth_without_four_phonon_scattering_percent": 0.6, "cubic_forces_at_classical_thermal_displacements_percent_of_harmonic": 21, "four_phonon_percent_of_heat_carrying_phonons_scattering": 23, "tunnelling_percent_of_conductivity": 1}, "ground_state": {"method": "r²SCAN", "program": "dft", "energy_above_hull_meV_per_atom": 0, "magnetic_order": "none"}, "notes_on_the_results": {"notes": ["The conductivity would be 56% higher without four-phonon scattering, and 5% lower in the relaxation-time approximation. The rise without four-phonon scattering is more than those collisions' share suggests, partly since it rests on modes with little other scattering, which are sampled coarsely.", "Our own correction for the longest sound waves, which phono3py's mesh samples poorly, gives 4% of the conductivity.", "By the fitted force constants, the lowest optical mode at Γ is 85 cm⁻¹, moving the atoms mostly perpendicular to c, with 55% of its kinetic energy on Ag and 37% on Rh; and the lowest mode of the waves that double the cell, at q = (0, 0, 3/2), is 35 cm⁻¹, moving the atoms mostly perpendicular to c, with 78% of its kinetic energy on Rh and 22% on O. Under 40 cm⁻¹ the fit can be off by tens of cm⁻¹, and can hide a weak instability.", "A separate calculation of its harmonic spectrum, by frozen waves, found no imaginary mode at its own wavevectors."]}, "run_times": {"this_property": ["Drawing of randomly displaced supercells: 1 s on 4 vCPUs (AMD EPYC).", "r²SCAN single point, 108 runs: from 7 s (16 atoms, 3×3×3 k-mesh) to 28 s (28 atoms, 24 k-points) on 4 vCPUs (AMD EPYC), summing to 29 min.", "r²SCAN single point, 4 runs (32 atoms): from 15 s (40 k-points) to 25 s (48 k-points) on 16 vCPUs (AMD EPYC), summing to 79 s.", "r²SCAN DFPT permittivity and Born charges with their ground state (4 atoms, 400 k-points, further k-points of its own for the field's response): 21 s on 4 vCPUs (AMD EPYC).", "phono3py and FourPhonon, phonon Boltzmann transport with three-phonon scattering and randomly sampled four-phonon processes, after a fit of force constants to given forces (4 atoms, 3,969 three-phonon q-points): 4.5 min on 16 vCPUs (AMD EPYC).", "Together these used 3.5 vCPU-hours."]}}